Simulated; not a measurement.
{"formula": "NiPtSi2", "space_group": "P2_1/m", "property": "lattice thermal conductivity", "of": {"temperature_K": 300}, "method": {"name": "the phonons' Boltzmann equation with three-phonon, four-phonon and isotope scattering but none by electrons, and wave-like tunnelling between branches, on forces from r²SCAN", "program": "The DFT code, phono3py 4.13 and FourPhonon 1.3, with our own scripts for the force constants", "known_error": "In our test on six metals, against the lattice's part in published calculations that have the electrons' scattering, three came within 15% and three were about 2 to 4 times too high, and four carbides and nitrides that we checked for their high values were 4 to 9 times too high."}, "notes": ["The conductivity is the ordered model's. Scattering by disorder is left out, so the disordered alloy's may be several times lower, above all where it mixes unlike masses.", "The conductivity is a mean over directions, for the perfect lattice as it is at 0 K, whether or not that survives to this temperature.", "The force constants were fitted to the forces in 178 randomly displaced supercells, without the long-range forces of Born charges, which need a gap.", "In r²SCAN the crystal has no gap, or one of under 0.1 eV. Heat that electrons carry, which is most of a good metal's, is left out, and so is their scattering of phonons. In our test, InAs, InSb and black phosphorus, whose calculated gaps are under 0.1 eV, came within 13% of their measured conductivities. Cu, TiC and θ-TaN came within 15% of the lattice's part in published calculations that have that scattering, but W was 4 times as high. Al was about 2 to 3.5 times as high as published even without it. TiN, HfN, TaC and NbC, which were checked for their high values, were 4 to 9 times as high as published lattice parts.", "The strongest bonds set the cubic forces' share, which says little of a loosely held atom.", "The carriers' medians are weighted by the heat that each mode carries, and that of the free path needn't be the product of the other two. These medians follow whichever modes still carry the heat, so more scattering can raise them.", "Branches are counted from the lowest at each wavevector.", "The phonons' mesh has 1,215 wavevectors, and a listed mode's share of the heat is that of all its equivalent wavevectors together. The modes nearest Γ also stand for the longer waves that the mesh misses, so their shares, and those of the lowest frequencies, depend on the mesh.", "Tunnelling between branches is in the conductivity, and is left out of the shares of the heat and of the medians. Tunnelling isn't calculated again for any figure in grains, with one isotope or without four-phonon scattering.", "The grains' walls are taken to scatter every phonon.", "The heat capacity and the diffusivity too are the vibrations' alone.", "The supercells' electrons are smeared by 0.2 eV, which weakens any anomaly that comes from the Fermi surface.", "Wavevectors q are in the reciprocal axes of the conventional cell.", "The values leave out spin–orbit coupling."], "caution": "Some of these results are doubtful; see the notes after them.", "structure": {"cell": {"a": 5.298, "b": 3.489, "c": 5.858, "beta": 90.32}, "sites": [["Ni", "2e", 0.0045, 0.25, 0.3078], ["Pt", "2e", 0.5011, 0.25, 0.1994], ["Si", "2e", 0.1608, 0.25, 0.918], ["Si", "2e", 0.7023, 0.25, 0.5812]], "relaxed_in": "r²SCAN", "starting_structure": "an ordered model of a disordered alloy, made by putting other elements into a structure from the Materials Project or the Crystallography Open Database and relaxing it with the learned potential PET-OMat"}, "values": {"conductivity_W_per_m_K": 5.7, "conductivity_by_axis_W_per_m_K": {"a": 4.6, "b": 5.9, "c": 6.5}, "isotopically_pure_conductivity_W_per_m_K": 5.7, "conductivity_in_100_nm_grains_W_per_m_K": 3.5, "lattice_thermal_diffusivity_mm2_per_s": 2.1, "isochoric_heat_capacity_MJ_per_m3_K": 2.73, "heat_carriers": {"median_free_path_nm": 49, "median_speed_km_per_s": 2.6, "median_lifetime_ps": 16, "percent_of_heat_capacity_that_carries_half_the_heat": 0.61}, "frequency_below_which_heat_is_carried_cm-1": {"50%": 56, "90%": 121}, "percent_of_heat_by_frequency_cm-1": {"0 to 40": 32, "40 to 60": 22, "60 to 80": 21, "80 to 100": 10, "100 to 120": 5, "120 to 140": 4, "140 to 160": 2, "over 160": 5}, "percent_of_heat_by_branch": {"1": 29, "2": 25, "3": 30, "4": 3, "5": 2, "6": 2, "7 to 24": 9}, "modes_that_carry_the_most_heat": [{"branch": 3, "at": "q = (0, 0, 1/9)", "equivalent_wavevectors": 2, "frequency_cm-1": 34, "speed_km_per_s": 5.2, "lifetime_ps": 80, "percent_of_heat": 4.4}, {"branch": 3, "at": "q = (0, 1/15, 0)", "equivalent_wavevectors": 2, "frequency_cm-1": 33, "speed_km_per_s": 4.9, "lifetime_ps": 80, "percent_of_heat": 3.9}, {"branch": 3, "at": "q = (1/9, 0, 0)", "equivalent_wavevectors": 2, "frequency_cm-1": 39, "speed_km_per_s": 5.4, "lifetime_ps": 48, "percent_of_heat": 3.2}, {"branch": 1, "at": "q = (0, 1/15, 1/9)", "equivalent_wavevectors": 4, "frequency_cm-1": 23, "speed_km_per_s": 2.5, "lifetime_ps": 110, "percent_of_heat": 2.4}, {"branch": 3, "at": "q = (0, 1/15, 1/9)", "equivalent_wavevectors": 4, "frequency_cm-1": 49, "speed_km_per_s": 5.1, "lifetime_ps": 21, "percent_of_heat": 1.9}, {"branch": 3, "at": "q = (1/9, 1/15, 0)", "equivalent_wavevectors": 4, "frequency_cm-1": 52, "speed_km_per_s": 4.8, "lifetime_ps": 19, "percent_of_heat": 1.6}, {"branch": 1, "at": "q = (1/9, 1/15, 0)", "equivalent_wavevectors": 4, "frequency_cm-1": 24, "speed_km_per_s": 2.5, "lifetime_ps": 70, "percent_of_heat": 1.6}, {"branch": 2, "at": "q = (0, 0, 1/9)", "equivalent_wavevectors": 2, "frequency_cm-1": 22, "speed_km_per_s": 3.5, "lifetime_ps": 65, "percent_of_heat": 1.6}], "heat_capacity_weighted_anharmonic_linewidth_percent_of_frequency": 1.7, "cubic_forces_at_classical_thermal_displacements_percent_of_harmonic": 18, "four_phonon_percent_of_heat_carrying_phonons_scattering": 4, "tunnelling_percent_of_conductivity": 2}, "ground_state": {"method": "r²SCAN", "program": "dft", "energy_above_hull_meV_per_atom": 0, "magnetic_order": "none"}, "notes_on_the_results": {"notes": ["Its phonons live so long that scattering by electrons, which is left out, may well dominate. So the conductivity may be several times too high, and fall too fast with temperature.", "The conductivity would be 5% higher without four-phonon scattering, and unchanged in the relaxation-time approximation.", "Our own correction for the longest sound waves, which phono3py's mesh samples poorly, gives 14% of the conductivity.", "A separate calculation of its harmonic spectrum, by frozen waves, found no imaginary mode at its own wavevectors."]}, "run_times": {"this_property": ["Drawing of randomly displaced supercells: 2 s on 4 vCPUs (AMD EPYC).", "r²SCAN single point, 182 runs: from 8 s (24 atoms, 48 k-points) to 46 s (32 atoms, 42 k-points) on 16 vCPUs, summing to 58 min.", "phono3py and FourPhonon, phonon Boltzmann transport with three-phonon scattering and randomly sampled four-phonon processes, after a fit of force constants to given forces (8 atoms, 1,215 three-phonon q-points): 4.7 min on 16 vCPUs (Intel Xeon).", "Together these used 17 vCPU-hours."]}}